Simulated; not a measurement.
{"formula": "Hf4RhGa", "space_group": "I422", "property": "plasma frequency and Fermi velocity", "method": {"name": "r²SCAN", "program": "The DFT code and BoltzTraP2 26.3.1", "known_error": "In our tests on 28 metals, its plasma frequencies missed the measured ones by 13% in the median and were mostly too high, most of all in the magnets Fe and FeSn, at 1.7 and 2.6 times the measured."}, "notes": ["BoltzTraP2 interpolated the bands from 196 irreducible k-points. The sums over the Fermi surface are at 300 K, without spin–orbit coupling. The plasma frequency is Drude's, unscreened. All electrons are taken to have one mean free path λ, which isn't calculated. Correlations that make electrons heavier are left out."], "structure": {"cell": {"a": 6.6, "c": 5.302}, "sites": [["Hf", "8j", 0.159, 0.659, 0.25], ["Rh", "2a", 0, 0, 0], ["Ga", "2b", 0, 0, 0.5]], "relaxed_in": "r²SCAN", "starting_structure": "a calculated one from the Alexandria database"}, "values": {"plasma_frequency_eV": 3.19, "rms_fermi_velocity_1e5_m_per_s": 3.72, "resistivity_times_mean_free_path_1e-16_ohm_m2": 19.1, "lowest_plasma_frequency_eV": 1.68, "highest_plasma_frequency_eV": 4.99, "resistivity_times_mean_free_path_along_best_axis_1e-16_ohm_m2": 8.12, "resistivity_times_mean_free_path_along_worst_axis_1e-16_ohm_m2": 58.8}, "ground_state": {"method": "r²SCAN", "program": "dft", "energy_above_hull_meV_per_atom": 39, "magnetic_order": "none"}, "notes_on_the_results": {"notes": ["The plasma frequency is 1.68 eV in the ab plane and 4.99 along c, with a root mean square of 3.19. On their own k-mesh, these sums have 0.54 states per eV and atom at the Fermi level.", "The resistivity times λ is 58.8 × 10⁻¹⁶ Ω m² in the ab plane and 8.12 along c, with a harmonic mean of 19.1."]}, "run_times": {"this_property": ["r²SCAN single point with band energies, 2 runs (6 atoms, 360 k-points): 18 s (bands at 75 k-points) and 30 s (bands at 196 k-points) on 4 vCPUs (AMD EPYC).", "r²SCAN single point with band energies (6 atoms, 360 k-points, bands at 320 k-points): 19 s on 16 vCPUs (AMD EPYC).", "BoltzTraP2, band interpolation and Boltzmann transport, 2 runs (6 atoms, 6 bands): 4 s (75 irreducible k-points) and 4 s (196 irreducible k-points) on 4 vCPUs (AMD EPYC).", "Together these used 8.8 vCPU-minutes."]}}